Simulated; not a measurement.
{"formula": "CsBaNbSe4", "space_group": "P2_1/m", "property": "relaxed structure and formation energy", "method": {"name": "r²SCAN+rVV10", "program": "dft"}, "notes": ["A learned potential took the relaxation's first steps, and DFT finished it. No distortion of lower symmetry was looked for, except any that an order of spins or orbitals brings, so the crystal may be unstable against one.", "The hull is built from a list of measured and predicted phases of these elements, in the same method. Most of those were relaxed by a learned potential and then loosely by DFT, which in a few left the potential's cell as it was.", "In our tests the cohesive energies of 22 transition metals missed by 0.4 eV per atom on average, and a compound carries its elements' errors in proportion.", "A label such as Se1 counts that element's sites, in the structure's order.", "The formation energy is relative to bcc Cs, bcc Ba, bcc Nb and trigonal Se.", "Our list of phases has no other structure of this formula, so none was compared.", "The gap in r²SCAN+rVV10 is typically 20 to 30% too narrow, by our tests."], "structure": {"cell": {"a": 7.038, "b": 7.274, "c": 10.139, "beta": 110.01}, "sites": [["Cs", "2e", 0.179, 0.25, 0.4148], ["Ba", "2e", 0.2822, 0.25, 0.968], ["Nb", "2e", 0.6794, 0.25, 0.7971], ["Se", "2e", 0.8618, 0.25, 0.0463], ["Se", "2e", 0.9034, 0.25, 0.6657], ["Se", "4f", 0.4596, 0.5109, 0.7454]], "relaxed_in": "r²SCAN+rVV10", "before_relaxation": {"source": "a calculated one from the Alexandria database", "space_group": "P2_1/m", "cell": {"a": 7.528, "b": 7.373, "c": 10.081, "beta": 107.45}, "sites": [["Cs", "2e", 0.216, 0.25, 0.4307], ["Ba", "2e", 0.2663, 0.25, 0.9534], ["Nb", "2e", 0.7019, 0.25, 0.8136], ["Se", "2e", 0.8808, 0.25, 0.0567], ["Se", "2e", 0.9031, 0.25, 0.6663], ["Se", "4f", 0.4948, 0.5088, 0.768]]}}, "values": {"formation_energy_eV_per_atom": -1.548, "energy_above_hull_meV_per_atom": 0, "cohesive_energy_eV_per_atom": 4.49, "band_gap_eV": 2.02, "gap_is_direct": false, "least_direct_gap_eV": 2.15, "density_g_per_cm3": 4.62, "volume_Å3_per_atom": 34.84, "magnetic_order": "none", "dimensions_of_bonding": 3, "is_polar": false, "nearest_neighbours_Å": {"Nb–Se": 2.39, "Ba–Se": 3.3, "Cs–Se": 3.64}, "neighbours": {"Cs": "8 Se at 3.64 to 3.87 Å [2 more Se at 4.57 Å]", "Ba": "9 Se at 3.30 to 3.88 Å and 1 Nb at 3.76 Å", "Nb": "4 Se (3 at 2.39 and 1 at 2.41 Å) [NbSe₄ tetrahedron, angles 105 to 112°]", "Se1": "1 Nb at 2.41 Å, 4 Ba (1 at 3.32, 2 at 3.76 and 1 at 3.88 Å) and 1 Cs at 3.64 Å", "Se2": "1 Nb at 2.39 Å, 1 Ba at 3.30 Å and 3 Cs (1 at 3.69 and 2 at 3.73 Å)", "Se3": "1 Nb at 2.39 Å, 2 Ba at 3.34 and 3.49 Å and 2 Cs at 3.77 and 3.87 Å"}, "lowest_mixture_of_other_formulas": [{"formula": "CsNbSe3", "space_group": "Cmc2_1", "share_of_atoms": 0.714, "formation_energy_eV_per_atom": -1.172, "structure_is_from": "Alexandria"}, {"formula": "BaSe", "space_group": "Fm-3m", "share_of_atoms": 0.286, "formation_energy_eV_per_atom": -2.395, "structure_is_from": "the Materials Project"}], "energy_above_that_mixture_meV_per_atom": -27}, "notes_on_the_results": {"notes": ["Through its 9 Se, Ba shares faces with 2 Ba and 1 Nb, edges with 2 Ba and 3 Nb, and corners with 4 Ba. Through its 4 Se, Nb shares a face with 1 Ba, and edges with 3 Ba. That count leaves out Cs.", "No moments survive from a start with parallel spins.", "The band gap is indirect, from the zone-boundary point k = (0.5, 0, −0.5) to Γ. The least direct gap lies at a point near k = (0.27, 0, −0.19). Here k is in the reciprocal axes of the conventional cell."], "on_the_method": {"known_error": "On compounds with a large volume per atom in our tests, it missed measured formation enthalpies by 0.06 eV per atom and volumes by 1.7% on average. Its competing phases and elements may have used any of our builds. Put on one zero, their energies agreed within 0.13 meV per atom in nine of ten, but about one magnetic run in fifty ended in another state."}}, "run_times": {"relaxation_and_ground_state": ["The learned potential PET-MAD, first guess at the structure, which DFT may not use (14 atoms): 12 s on 4 vCPUs (AMD EPYC).", "r²SCAN+rVV10 single point, 2 runs (14 atoms): 30 s (90 k-points) and 51 s (24 k-points, spin-polarised) on 4 vCPUs.", "r²SCAN+rVV10 relaxation (14 atoms, 24 k-points, 7 steps): 39 s on 4 vCPUs (Intel Xeon 6975P-C).", "r²SCAN+rVV10 single point with band energies, 4 runs (14 atoms, 24 k-points): from 17 s (bands at 10 k-points) to 57 s (bands at 31 k-points) on 4 vCPUs (Intel Xeon), summing to 2.6 min.", "Together these used 19 vCPU-minutes."]}}